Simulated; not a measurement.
{"formula": "Ta3SeCl7", "space_group": "P3m1", "property": "band gap", "method": {"name": "HSE06, without phonons or spin–orbit coupling, but for the values that name the coupling", "program": "dft", "known_error": "We have no test on such crystals, and in our tests on other compounds of early transition metals HSE06 was usually wider than the measured gap, mostly an edge of absorption, by 0.4 to 1.0 eV."}, "notes": ["The change that spin–orbit coupling makes to the gap is from HSE06 made self-consistent with it."], "structure": {"cell": {"a": 6.795, "c": 6.278}, "sites": [["Ta", "3d", 0.1385, 0.8615, 0], ["Se", "1a", 0, 0, 0.3041], ["Cl", "1b", "1/3", "2/3", 0.7842], ["Cl", "3d", 0.5002, 0.4998, 0.2094], ["Cl", "3d", 0.8317, 0.1683, 0.7506]], "relaxed_in": "r²SCAN+rVV10", "starting_structure": "a calculated one from the Alexandria database"}, "values": {"band_gap_eV": 1.64, "gap_type": "direct", "valence_top_at": "M", "conduction_bottom_at": "M", "least_direct_gap_eV": 1.64, "band_gap_with_spin_orbit_eV": 1.65, "least_direct_gap_with_spin_orbit_eV": 1.65}, "ground_state": {"method": "r²SCAN+rVV10", "program": "dft", "energy_above_hull_meV_per_atom": 0, "band_gap_eV": 1.02, "band_gap_with_spin_orbit_eV": 1.03, "magnetic_order": "none"}, "run_times": {"this_property": ["HSE06 single point with band energies, 2 runs (11 atoms): 18 s (18 k-points, bands at 1 k-point) and 44 s (80 k-points, bands at 5 k-points) on 16 vCPUs (Intel Xeon).", "HSE06+SOC single point with band energies (11 atoms, 18 k-points, bands at 1 k-point): 1.9 min on 16 vCPUs (Intel Xeon).", "Together these used 46 vCPU-minutes."]}}